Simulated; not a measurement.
{"reaction": "Sb(NH2)3 → Sb(NH2)2 + NH2", "what": "Loss of NH2 from triamidoantimony as a radical, in the gas", "ligands": {"NH2": "amido"}, "about": "Each species is calculated as one uncharged molecule in vacuum, in its lowest form found, whatever its form in a real solid, liquid or vapour. Molecules are chosen to fill series, and some have never been made.", "series": ["Loss of NH2 from M(NH2)3 as a radical, in the gas", "Loss of X from SbX3 as a radical, in the gas", "Loss of NH2 from Sb(NH2)Z2 as a radical, in the gas"], "method": {"program": "The DFT code, in Gaussian basis sets, with all electrons and scalar relativity (X2C).", "structures": "Shapes, conformers and spins were searched with the learned potential OrbMol-v2. The lowest few of each spin were then relaxed in PBE0-D3(BJ), which also gave the harmonic vibrations. That used x2c-TZVPPall on C and H, and the energies' basis on other atoms.", "energies": "Single points on those structures, each with a search for lower electronic states, in x2c-TZVPPall (quadruple zeta from K on) with added diffuse functions, and with no counterpoise correction. Open shells are unrestricted, and so is a singlet where that lowers it. Each species has the spin that is lowest in ωB97M-V, which is the main method. ωB97M(2) is a double hybrid.", "CCSD(T)": "On restricted Hartree–Fock orbitals, in x2c-TZVPPall, plus MP2's change on going to x2c-QZVPPall with added diffuse functions. Hf to Hg instead have cc-pwCVTZ-PP and cc-pwCVQZ-PP, with core potentials. The valence is correlated, with any shells just under it, and the rest is frozen. It isn't extrapolated to a complete basis.", "thermal_terms": "An ideal gas at 1 bar, of rigid rotors with PBE0-D3(BJ)'s unscaled harmonic vibrations. The entropy of modes under about 100 cm⁻¹ is damped by Grimme's formula. Only one conformer counts, so entropies and free energies of floppy molecules are rough. All the methods share these terms, and the spin–orbit shift.", "charges_and_bond_orders": "Intrinsic charges and spin populations come from the DFT code's own form of intrinsic atomic orbitals, and bond orders are Wiberg–Mayer indices in similar orbitals.", "spin_orbit_coupling": "Its shift is that of self-consistent two-component PBE0, in a triple-zeta basis with spin–orbit core potentials on heavy atoms. A light degenerate radical has its first-order lowering instead, and a free F, Cl or Br atom has its hydride's shift plus that lowering (an atom's from the DFT code's built-in PBE atom)."}, "check_against_measurements": "This reaction counts as unchecked, as the check had too few cases like it. On 36 measured main-group bond enthalpies (nearly all to H, halogens or alkyls, and none of them to Ga or In), ωB97M-V is off by a mean of 10 kJ/mol (3.1%), and passes the marks that were set beforehand.", "check_of_the_search": "Of 139 random reactions that were searched again, with 2.5 times the effort and other random starts, 0 of 263 species and 2 of 32 saddles came out over 4 kJ/mol lower. The largest fall in a barrier was 41 kJ/mol (13%). The reaction enthalpies moved by a mean of 0.1 kJ/mol (0.04%). That leaves out 1 whose repeat hadn't ended.", "products_less_reactants": {"enthalpy_at_298_K_kJ_per_mol": {"ωB97M-V": 288.6, "PBE0-D3(BJ)": 280.1, "r²SCAN-D4": 272.6, "ωB97M(2)": 295.8, "CCSD(T)": 287.8}, "agreement": "The 5 values agree on its sign. They span 23 kJ/mol, or 8% of ωB97M-V's.", "its_parts_kJ_per_mol": {"ωB97M-V electronic energy": 303.3, "spin–orbit shift": -1.1, "PBE0-D3(BJ) zero-point energy": -18.7, "heating to 298 K": 5.0}, "PBE0-D3(BJ)_entropy_at_298_K_J_per_mol_K": 166, "ωB97M-V_Gibbs_energy_at_1_bar_kJ_per_mol": {"298 K": 239, "500 K": 206, "700 K": 173}, "D3(BJ)_dispersion's_part_of_PBE0's_value_kJ_per_mol": 6.4}, "the_broken_bond_in_PBE0-D3(BJ)": {"ligand": "NH2", "distances_Å": {"Sb–N": 2.031}, "bond_order": 0.86, "relaxed_force_constant_N_per_m": 266, "ligand's_intrinsic_charge_e": -0.37, "ligand's_Bader_charge_e": -0.52, "electronic_energy_to_part_the_unrelaxed_fragments_kJ_per_mol": 313, "their_relaxation_afterwards_kJ_per_mol": {"the rest": -17, "the ligand": -2}}, "ceilings_on_the_rate": {"method": "A rough ceiling, as no path was searched: the equilibrium constant, times the rate at which the two products would rejoin if every collision of hard spheres 5 Å across did so, and at most kT/h. A barrier to rejoining, a change of spin or the need to line up makes the real rate lower, perhaps by powers of ten. It's the forward rate alone, in the high-pressure limit, so a small molecule at a reactor's pressure can be far slower, and a surface far faster. The rates aren't checked against measurements, and an error of 10 kJ/mol changes one 8-fold at 300 °C. The methods share their entropies, whose error can be tenfold too, and isn't in the spread.", "200 °C": {"log10_of_the_rate_per_s": {"ωB97M-V": -13.2, "PBE0-D3(BJ)": -12.3, "r²SCAN-D4": -11.4, "ωB97M(2)": -14.0, "CCSD(T)": -13.1}, "spread_across_methods_in_powers_of_ten": 2.6, "in_ωB97M-V": {"set_by": "the products' parting", "ΔH_kJ_per_mol": 288, "log10_of_the_prefactor_of_exp(−ΔH/RT)_per_s": 18.6}}, "300 °C": {"log10_of_the_rate_per_s": {"ωB97M-V": -7.7, "PBE0-D3(BJ)": -6.9, "r²SCAN-D4": -6.2, "ωB97M(2)": -8.4, "CCSD(T)": -7.6}, "spread_across_methods_in_powers_of_ten": 2.1, "in_ωB97M-V": {"set_by": "the products' parting", "ΔH_kJ_per_mol": 287, "log10_of_the_prefactor_of_exp(−ΔH/RT)_per_s": 18.4}}, "400 °C": {"log10_of_the_rate_per_s": {"ωB97M-V": -3.9, "PBE0-D3(BJ)": -3.2, "r²SCAN-D4": -2.6, "ωB97M(2)": -4.4, "CCSD(T)": -3.8}, "spread_across_methods_in_powers_of_ten": 1.8, "in_ωB97M-V": {"set_by": "the products' parting", "ΔH_kJ_per_mol": 286, "log10_of_the_prefactor_of_exp(−ΔH/RT)_per_s": 18.3}}}, "species": [{"species": "Sb(NH2)3", "name": "triamidoantimony", "formula": "H6N3Sb", "spin": "singlet", "starts_relaxed": {"by the learned potential": 32, "by DFT, until clearly higher": 2}, "in_PBE0-D3(BJ)": {"bonds_to_the_centre": [{"ligand": "NH2", "count": 3, "distances_Å": {"Sb–N": 2.023}, "bond_order": 0.87, "relaxed_force_constant_N_per_m": 248, "ligand's_intrinsic_charge_e": -0.39}], "angles_degrees": {"N–Sb–N": [88, 108]}, "centre's_charge_e": {"intrinsic": 1.15, "Bader": 1.61}, "dipole_moment_D": 0.88, "highest_filled_level_eV": -6.65, "orbital_gap_eV": 6.13, "zero_point_energy_kJ_per_mol": 200.8, "entropy_at_298_K_J_per_mol_K": 347, "strongest_harmonic_infrared_bands_[cm⁻¹,km/mol]": [[469, 335], [578, 118], [629, 61], [670, 54], [1545, 62]], "atoms_Å": "Sb 0.000 0.000 0.000; N -1.623 -0.165 1.196; H -1.469 0.001 2.180; H -2.429 0.358 0.881; N -1.202 -0.422 -1.582; H -0.717 -0.313 -2.464; H -1.565 -1.366 -1.541; N 0.085 1.912 -0.657; H 0.636 2.549 -0.099; H -0.816 2.326 -0.860"}}, {"species": "Sb(NH2)2", "name": "diamidoantimony", "formula": "H4N2Sb", "spin": "doublet", "⟨S²⟩_in_ωB97M-V": 0.754, "starts_relaxed": {"by the learned potential": 32, "by DFT, until clearly higher": 5}, "in_PBE0-D3(BJ)": {"bonds_to_the_centre": [{"ligand": "NH2", "count": 2, "distances_Å": {"Sb–N": 2.028}, "bond_order": 0.96, "relaxed_force_constant_N_per_m": 244, "ligand's_intrinsic_charge_e": -0.35}], "angles_degrees": {"N–Sb–N": [89]}, "centre's_charge_e": {"intrinsic": 0.7, "Bader": 1.01}, "centre's_intrinsic_spin_population": 0.87, "dipole_moment_D": 0.33, "highest_filled_level_eV": -4.9, "orbital_gap_eV": 2.93, "zero_point_energy_kJ_per_mol": 131.7, "entropy_at_298_K_J_per_mol_K": 319, "strongest_harmonic_infrared_bands_[cm⁻¹,km/mol]": [[500, 150], [535, 181], [622, 55], [1543, 49], [3648, 32]], "atoms_Å": "Sb 0.000 0.000 0.000; N -1.537 -0.965 -0.905; H -1.816 -0.572 -1.793; H -1.368 -1.956 -1.023; N -0.122 -1.323 1.532; H 0.549 -1.171 2.273; H -1.050 -1.375 1.936"}}, {"species": "NH2", "name": "aminyl radical", "formula": "H2N", "smiles": "[NH2]", "spin": "doublet", "⟨S²⟩_in_ωB97M-V": 0.753}], "run_times": ["search over shapes, conformers and spins, with the learned potential OrbMol-v2, 3 runs (3 to 10 atoms): 13 to 112 s each on 4 vCPUs (AMD EPYC, Intel Xeon).", "PBE0-D3(BJ) relaxations and vibrations, in the DFT code, 3 runs (3 to 10 atoms): 11 to 370 s each on 4 vCPUs (AMD EPYC).", "single points in four functionals, with PBE0's charges and bond orders, in the DFT code, 3 runs (3 to 10 atoms): 13 to 93 s each on 4 vCPUs (AMD EPYC).", "PBE0 single points without and with spin–orbit coupling, in the DFT code, 3 runs (3 to 10 atoms): 6 to 24 s each on 4 vCPUs (AMD EPYC).", "CCSD(T) in a triple-zeta basis, and MP2 in a quadruple-zeta one, in the DFT code (10 atoms): 35 s on 16 vCPUs (AMD EPYC).", "CCSD(T) in a triple-zeta basis, and MP2 in a quadruple-zeta one, in the DFT code (7 atoms): 52 s on 8 vCPUs (AMD EPYC).", "CCSD(T) in a triple-zeta basis, and MP2 in a quadruple-zeta one, in the DFT code (3 atoms): 6 s on 4 vCPUs (AMD EPYC).", "PBE0-D3(BJ) single points of the two unrelaxed fragments, in the DFT code (7 atoms): 9 s on 4 vCPUs (AMD EPYC)."]}